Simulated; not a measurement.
{"formula": "KPbPu2Cl8", "space_group": "P2/m", "property": "electric field gradients and quadrupole couplings", "method": {"name": "r²SCAN+U (U = 1 eV on Pu)", "program": "dft", "known_error": "In our tests on 74 crystals, none a known magnet or with a U, 83 quadrupole couplings lay typically 10% from the measured ones, but small ones can be far off, and in four salts with nearly degenerate d orbitals Fe's Mössbauer splittings were mostly 1.6 to 3 times too large."}, "notes": ["The gradients are for atoms at rest. Vzz is the tensor's principal value of largest size. A coupling is the size of eQVzz/h, for the isotope's tabulated quadrupole moment Q (Stone, IAEA, INDC(NDS)-0833, 2021). A site's number counts its element's sites in the structure's order.", "Spin–orbit coupling is left out, which can move the gradients at and beside Pb and Pu. In our tests it moved some heavy elements' by next to nothing, and Bi's in Bi₂Se₃ by over half.", "We haven't compared a gradient at Pb with measurement, so the known error doesn't cover it.", "The gradients are those of the magnetic state, whose order, uneven filling of the orbitals or slight distortion can give a site a gradient or an asymmetry that the structure's symmetry forbids. Where it makes a site's atoms differ, the largest is given. An NQR line leaves out the hyperfine field of that order, which would split it.", "The remaining notes are on the crystal's structure and ground state.", "The ground state's moments on plutonium are the spins alone, without the orbital moments that spin–orbit coupling brings. The real moments on plutonium, and their order, may be quite different, and in many such metals they vanish.", "r²SCAN+U can choose the wrong magnetic order, or give one to a crystal that really has none."], "caution": "Some of these results are doubtful; see the notes after them.", "structure": {"cell": {"a": 6.634, "b": 8.818, "c": 6.706, "beta": 91.09}, "sites": [["K", "1a", 0, 0, 0], ["Pb", "1b", 0, 0.5, 0], ["Pu", "2l", 0.5, 0.249, 0.5], ["Cl", "2m", 0.2752, 0, 0.635], ["Cl", "2n", 0.2692, 0.5, 0.6495], ["Cl", "4o", 0.2533, 0.2642, 0.1612]], "relaxed_in": "r²SCAN+U (U = 1 eV on Pu)", "starting_structure": "a calculated one from the Alexandria database"}, "values": {"sites": {"K": {"Vzz_1e21_V_per_m2": 0.5, "asymmetry": 0.99, "isotope": "39K", "quadrupole_coupling_size_MHz": 0.722, "highest_NQR_line_MHz": 0.416}, "Pb": {"Vzz_1e21_V_per_m2": 13.3, "asymmetry": 0.03}, "Pu": {"Vzz_1e21_V_per_m2": null}, "Cl1": {"Vzz_1e21_V_per_m2": -3.56, "asymmetry": 0.63, "Vzz_axis": "at 87° to its shortest bond (to Pu)", "isotope": "35Cl", "quadrupole_coupling_size_MHz": 7.03, "highest_NQR_line_MHz": 3.74}, "Cl2": {"Vzz_1e21_V_per_m2": -6.02, "asymmetry": 0.68, "Vzz_axis": "at 83° to its shortest bond (to Pu)", "isotope": "35Cl", "quadrupole_coupling_size_MHz": 11.9, "highest_NQR_line_MHz": 6.39}, "Cl3": {"Vzz_1e21_V_per_m2": 6.21, "asymmetry": 0.46, "Vzz_axis": "at 30° to its shortest bond (to Pu)", "isotope": "35Cl", "quadrupole_coupling_size_MHz": 12.3, "highest_NQR_line_MHz": 6.35}}}, "ground_state": {"method": "r²SCAN+U", "program": "dft", "energy_above_hull_meV_per_atom": 98, "magnetic_order": "ferromagnetic", "kind_of_order_is_decided_in_this_method": false}, "notes_on_the_results": {"notes": ["In 10²¹ V/m², Vzz comes out as −15.8 (asymmetry 0.92) at Pu. That isn't given as a value, since the f shell may be partly filled, and this calculation can't be relied on for which of its orbitals are filled.", "By Löwdin's projections, Cl1's p orbital along the axis of Vzz holds 1.86 electrons, and the two across it 1.80 each on average; Cl2's p orbital along the axis of Vzz holds 1.88 electrons, and the two across it 1.78 each on average; Cl3's p orbital along the axis of Vzz holds 1.75 electrons, and the two across it 1.88 each on average. These counts move charge from anions to cations, so they compare only between sites with like neighbours, and to about 0.03 electron. In our tests an imbalance of under 0.2 electron followed the gradient poorly.", "At K and Pb, a coarser mesh of k-points may change the gradient by up to a quarter, or by 0.04 × 10²¹ V/m² where it is small.", "Where the asymmetry is near 1, Vzz's sign and axis say little.", "The remaining notes are on the crystal's structure and ground state.", "The magnetic order is undecided, since the lowest states are too close to rank with confidence.", "The electrons with a U may settle in several states, and this is the lowest that a search found in this cell.", "The ground state's Fermi level lies about 0.1 eV above a gap of about 0.9 eV, with 1 electron between them for every 12 atoms, and about 0.2 eV below a gap of about 0.5 eV, with 1 hole between them for every 12 atoms.", "The crystal comes out as a metal with its U, which suits insulators: a U favours moments, and an order of charges or orbitals that would open a gap can be missed.", "Spin–orbit coupling takes the ground state's density of states at the Fermi level from 0.42 to 0.50 per eV per atom."]}, "run_times": {"this_property": ["r²SCAN+U single point with electric field gradients, 2 runs (12 atoms, spin-polarised): 2.2 min (240 k-points) and 2.9 min (480 k-points) on 16 vCPUs (Intel Xeon).", "r²SCAN+U single point (12 atoms, 256 k-points, spin-polarised): 2.7 min on 16 vCPUs (Intel Xeon).", "Together these used 2.1 vCPU-hours."]}}